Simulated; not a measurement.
{"series": "The ions of SeH₂₋ₙMeₙ, in the gas", "what_changes": "the number of H ligands that Me replaces, n", "about": "These values are gathered from the members' own records, and the series may have further members that aren't given here. A pair of members is compared in the methods that have both. The methods disagree on it if two put it in opposite orders, each by more than any stated margin, and it's otherwise too close to tell if one is within that margin. Signs are counted likewise. A percentage is null where the mean size is within the margin. Agreement between methods doesn't show that they're right.", "quantities": [{"quantity": "the vertical ionisation energy, in eV", "methods_and_checks": ["Single points in PySCF, in a triple-zeta basis with diffuse functions (quadruple zeta for CCSD(T)), on ωB97X-D3(BJ) structures, with a shared spin–orbit shift and, unless the value is vertical, zero-point energy. A member may never have been made. The check that follows covers only the members that are marked as within it. On 58 measured vertical ionisation energies of main-group molecules (all closed-shell, and mostly halides, hydrides and organics), ωB97M-V is off by a mean of 0.14 eV (1.3%), which passes the limit of 3% that was set beforehand, as do its trends."], "members": [{"member": "H2Se", "note": "It's within the check.", "ωB97M-V": 9.75, "PBE0-D3(BJ)": 9.75, "r²SCAN-D4": 9.76, "B2GP-PLYP-D3(BJ)": 9.72, "CCSD(T)": 9.8}, {"member": "SeHMe", "note": "It's within the check.", "ωB97M-V": 8.93, "PBE0-D3(BJ)": 8.9, "r²SCAN-D4": 8.88, "B2GP-PLYP-D3(BJ)": 8.91, "CCSD(T)": 9.01}, {"member": "SeMe2", "note": "It's within the check.", "ωB97M-V": 8.28, "PBE0-D3(BJ)": 8.22, "r²SCAN-D4": 8.19, "B2GP-PLYP-D3(BJ)": 8.27, "CCSD(T)": 8.37}], "agreement": {"margin": 0.05, "all methods": {"on_each_member's_sign": {"agree": 3, "disagree": 0}, "on_each_pair's_order": {"agree": 3, "disagree": 0}}, "PBE0-D3(BJ) against ωB97M-V": {"on_each_member's_sign": {"agree": 3, "disagree": 0}, "on_each_pair's_order": {"agree": 3, "disagree": 0}, "mean_difference": -0.03, "mean_absolute_difference_as_percent_of_the_mean_size": 0.3, "mean_absolute_difference_in_changes_between_members_as_percent_of_their_mean_size": 4.1}, "r²SCAN-D4 against ωB97M-V": {"on_each_member's_sign": {"agree": 3, "disagree": 0}, "on_each_pair's_order": {"agree": 3, "disagree": 0}, "mean_difference": -0.0433, "mean_absolute_difference_as_percent_of_the_mean_size": 0.6, "mean_absolute_difference_in_changes_between_members_as_percent_of_their_mean_size": 6.8}, "B2GP-PLYP-D3(BJ) against ωB97M-V": {"on_each_member's_sign": {"agree": 3, "disagree": 0}, "on_each_pair's_order": {"agree": 3, "disagree": 0}, "mean_difference": -0.02, "mean_absolute_difference_as_percent_of_the_mean_size": 0.2, "mean_absolute_difference_in_changes_between_members_as_percent_of_their_mean_size": 1.4}, "CCSD(T) against ωB97M-V": {"on_each_member's_sign": {"agree": 3, "disagree": 0}, "on_each_pair's_order": {"agree": 3, "disagree": 0}, "mean_difference": 0.0733, "mean_absolute_difference_as_percent_of_the_mean_size": 0.8, "mean_absolute_difference_in_changes_between_members_as_percent_of_their_mean_size": 2.7}}}, {"quantity": "the adiabatic ionisation energy, in eV", "methods_and_checks": ["Single points in PySCF, in a triple-zeta basis with diffuse functions (quadruple zeta for CCSD(T)), on ωB97X-D3(BJ) structures, with a shared spin–orbit shift and, unless the value is vertical, zero-point energy. A member may never have been made. Each ion has the lowest form that any start reached. Other isomers weren't searched for, and may lie lower. The check that follows covers only the members that are marked as within it. On 34 measured adiabatic ionisation energies of main-group molecules (mostly small hydrides, halides and alkyls, and none of Ga, In, Sn or Zn), ωB97M-V is off by a mean of 0.16 eV (1.6%), which passes the limit of 3% that was set beforehand, as do its trends."], "members": [{"member": "H2Se", "ωB97M-V": 9.74, "PBE0-D3(BJ)": 9.73, "r²SCAN-D4": 9.74, "B2GP-PLYP-D3(BJ)": 9.71, "CCSD(T)": 9.78}, {"member": "SeHMe", "ωB97M-V": 8.89, "PBE0-D3(BJ)": 8.85, "r²SCAN-D4": 8.84, "B2GP-PLYP-D3(BJ)": 8.87, "CCSD(T)": 8.96}, {"member": "SeMe2", "ωB97M-V": 8.22, "PBE0-D3(BJ)": 8.15, "r²SCAN-D4": 8.13, "B2GP-PLYP-D3(BJ)": 8.21, "CCSD(T)": 8.31}], "agreement": {"margin": 0.05, "all methods": {"on_each_member's_sign": {"agree": 3, "disagree": 0}, "on_each_pair's_order": {"agree": 3, "disagree": 0}}, "PBE0-D3(BJ) against ωB97M-V": {"on_each_member's_sign": {"agree": 3, "disagree": 0}, "on_each_pair's_order": {"agree": 3, "disagree": 0}, "mean_difference": -0.04, "mean_absolute_difference_as_percent_of_the_mean_size": 0.4, "mean_absolute_difference_in_changes_between_members_as_percent_of_their_mean_size": 3.9}, "r²SCAN-D4 against ωB97M-V": {"on_each_member's_sign": {"agree": 3, "disagree": 0}, "on_each_pair's_order": {"agree": 3, "disagree": 0}, "mean_difference": -0.0467, "mean_absolute_difference_as_percent_of_the_mean_size": 0.5, "mean_absolute_difference_in_changes_between_members_as_percent_of_their_mean_size": 5.9}, "B2GP-PLYP-D3(BJ) against ωB97M-V": {"on_each_member's_sign": {"agree": 3, "disagree": 0}, "on_each_pair's_order": {"agree": 3, "disagree": 0}, "mean_difference": -0.02, "mean_absolute_difference_as_percent_of_the_mean_size": 0.2, "mean_absolute_difference_in_changes_between_members_as_percent_of_their_mean_size": 1.3}, "CCSD(T) against ωB97M-V": {"on_each_member's_sign": {"agree": 3, "disagree": 0}, "on_each_pair's_order": {"agree": 3, "disagree": 0}, "mean_difference": 0.0667, "mean_absolute_difference_as_percent_of_the_mean_size": 0.7, "mean_absolute_difference_in_changes_between_members_as_percent_of_their_mean_size": 3.3}}}, {"quantity": "the peak of the total cross section for ionisation by electrons, in Å²", "methods_and_checks": ["The binary-encounter-Bethe (BEB) model, on PySCF's Hartree–Fock orbitals with its threshold moved to DFT's ionisation energy, or on G₀W₀'s levels from ωB97X-D3(BJ). Both have core potentials beyond Ne. On 13 measured peak cross sections of main-group molecules (etchants, CO2 and halides of Si, Ga, Ge and Sn), BEB on Hartree–Fock's levels is off by a mean of 1.54 Å² (20.6%), and it misses the limits that were set beforehand (20% in values, 50% in their differences, and 85% of those with the right sign). On those 13, BEB on G₀W₀'s levels is off by 22.7%, and misses the limits too. On 7 more (alcohols, oxides of nitrogen and C2H2), which are too few to judge, the two are off by 12.5% and 20.6%, or 16.1% and 19.5% with a rough value for SiMe4."], "members": [{"member": "H2Se", "BEB on Hartree–Fock's levels": 5.14, "BEB on G₀W₀'s levels": 5.34}, {"member": "SeHMe", "BEB on Hartree–Fock's levels": 7.75, "BEB on G₀W₀'s levels": 8.23}, {"member": "SeMe2", "BEB on Hartree–Fock's levels": 10.4, "BEB on G₀W₀'s levels": 11.2}], "agreement": {"BEB on G₀W₀'s levels against BEB on Hartree–Fock's levels": {"on_each_member's_sign": {"agree": 3, "disagree": 0}, "on_each_pair's_order": {"agree": 3, "disagree": 0}, "mean_difference": 0.493, "mean_absolute_difference_as_percent_of_the_mean_size": 6.4, "mean_absolute_difference_in_changes_between_members_as_percent_of_their_mean_size": 11.4}}}, {"quantity": "the mean static electronic polarisability, in Å³", "methods_and_checks": ["ωB97M-V without its VV10 term, in PySCF, with all electrons in x2c-TZVPPall and diffuse functions. The polarisability is the electronic part alone, from the dipole in small static fields. The check that follows covers only the members that are marked as within it. On 16 measured polarisabilities (of hydrides, halides, three metallocenes and OsO4), ωB97M-V is off by a mean of 0.31 Å³ (3.6%), which passes the limit of 6% that was set beforehand, as do its trends."], "members": [{"member": "H2Se", "ωB97M-V": 4.64}, {"member": "SeHMe", "ωB97M-V": 6.51}, {"member": "SeMe2", "ωB97M-V": 8.41}]}]}